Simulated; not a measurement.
{"material": "amorphous SiO₂/largely crystalline HfO₂ with an oxide layer of C, at 10.9×10¹⁴ cations/cm²", "family": "thinner and thicker dipole layers between amorphous silica and largely crystalline hafnia", "design": {"dopant": "C", "codopant": null, "share": 50, "cations": 12}, "added_cations_1e14_per_cm2": {"C": 10.88}, "method": "Learned potentials made this structure. NEP89 quenched the two films, and PET-MAD relaxed them, and then, with every mass set to 25 u, melted the middle of the stack at 5000 K, held it at 3200 K for 4.5 ps, cooled it to 1400 K in 9 ps and then to 100 K, and relaxed it. r²SCAN at 500 eV (PAW, Γ point, dipole correction) then relaxed it for up to 12 steps, towards 0.12 eV/Å. Atoms tagged 0 stayed where the potentials put them, and those tagged 2 moved as one body. The undoped stacks' and crystalline oxides' values were calculated beforehand in the DFT code, with the same PAW files. A threshold shift is the vacuum step of a blank, which is the same stack with a layer of HfO₂, less this stack's. In trials with C alone, at eight cations a cell, no chain of bonds joined the silica to the hafnia in 12 of 16 cells. The shift of such a cell is that of two separate faces with the oxide between them, and not of a bonded gate stack. About half of the carbon was free CO₂. The blank's layer has as many cations as this one. What HSE06 adds to the blank is taken from a blank with eight. No cell was tested for whether bonds still join the silica to the hafnia.", "check_against_measurements": "At this dose the method failed its check. With La, Al and Y, mean shifts from the blank were 0.37 V off, where predicting no shift gives 0.29, though the three came out in the measured order. From the stack with no layer, which wasn't the check's zero, they were 0.20 V off. The measured values were interpolated or scaled from other doses, and the other elements and quantities are unchecked at this one. No measured shift was compared for C.", "limits": "There is no silicon channel, gate metal or fixed charge, and the layer was put at the interface by hand. The potentials have no explicit long-range electrostatics. PET-MAD's energies favour large dipoles more than r²SCAN's do, so it probably exaggerates differences between layers. The slab's free faces can set its gap. The melt's height is fixed by an assumed volume for each oxide, which the added thickness mostly repeats.", "note": "This is one small glass. Its step scatters from glass to glass by 0.6 to 1.2 V, depending on the layer, so only the mean of many is a prediction. A state's shares are as the DFT code divides it among the atoms, and another division would give other shares.", "zero_of_the_shifts": "The blank only adds HfO₂ to HfO₂, which should shift nothing, yet its vacuum step lies 0.41 ± 0.05 V from that of the stack with no layer, for an unknown cause. So the zero of these shifts is unsure by about that much, and those from the blank were mostly more negative than the measured ones.", "r2SCAN": {"vacuum_step_hafnia_less_silica_eV": -0.641, "slab_gap_eV": 4.547, "highest_filled_state_shares": {"Si": 0.0, "O": 0.95, "Hf": 0.05, "C": 0.0}, "lowest_empty_state_shares": {"Si": 0.0, "O": 0.4, "Hf": 0.6, "C": 0.0}, "threshold_shift_V": -0.724, "largest_force_left_eV_per_angstrom": 1.086, "dopants": {"C": {"effective_coordination_number": 2.36, "oxygen_bond_angstrom": 1.213, "share_of_its_oxygens_on_Si": 0.07, "share_of_its_oxygens_on_Hf": 0.45}}, "Si_O_Si_bridges": 47, "oxygens_on_one_Si": 2, "O_O_bonds": 0}, "structure_from_the_learned_potentials": {"cell_angstrom": [10.5, 10.5, 32.0], "elements": "Si O O O O Si Si O O O Si O Si O O Si Si O Si Si O O O O O O O Si O O Si O O O O O O O Si O Si Si O O Si O Si O O O O Si O O O O Si O O O Si O O Si O O Si O O Si Si Si O O O O Hf O O Hf Hf O O O O O Hf O O O O O Hf O O O Hf O O O O O O Hf O O Hf Hf Hf O O O O O Hf O O Hf Hf Hf O O Hf O O Hf O O O O Hf Hf O O Hf O Hf O Hf Hf O Hf Hf O O O O O O O C O C O C O C O O C O O C C C O O O O O O C C O O O C C O O", "tags": "111110100100100011010101010011010011110010011010100100100001111001011011112111211211121112121122212211112122121221111112222221212122112222122222111111111111111111111111111111111111", "positions_angstrom": [[8.604, 1.324, 12.214], [7.173, 8.557, 12.093], [1.76, 8.266, 10.71], [9.124, 10.296, 12.114], [0.456, 2.508, 22.384], [1.683, 9.349, 5.776], [9.114, 6.978, 9.426], [3.358, 4.165, 8.372], [4.925, 0.256, 5.534], [8.715, 8.44, 10.042], [9.61, 0.079, 5.961], [5.833, 0.377, 8.001], [3.08, 2.177, 11.397], [0.012, 7.313, 8.653], [5.95, 8.423, 5.205], [5.747, 9.278, 8.271], [7.662, 2.37, 9.749], [2.091, 3.388, 11.907], [7.364, 8.308, 6.049], [5.757, 1.288, 11.76], [2.105, 6.207, 7.62], [1.514, 6.31, 12.53], [8.967, 1.576, 5.783], [10.403, 7.935, 15.319], [4.511, 8.769, 7.325], [5.732, 8.893, 9.804], [7.072, 8.589, 7.632], [4.584, 9.181, 5.731], [6.338, 1.57, 10.253], [3.998, 6.297, 9.583], [1.116, 0.447, 8.082], [7.065, 1.379, 12.712], [8.209, 4.13, 6.473], [3.106, 8.949, 5.053], [1.24, 9.354, 12.663], [3.774, 5.233, 11.91], [9.386, 2.42, 13.176], [6.313, 10.463, 17.384], [8.014, 2.541, 6.705], [8.266, 6.064, 8.373], [8.721, 8.776, 11.652], [0.682, 6.831, 7.248], [0.907, 7.991, 6.17], [2.456, 0.72, 11.688], [5.718, 8.859, 11.423], [1.533, 2.036, 8.066], [7.659, 5.005, 11.044], [8.243, 2.182, 8.277], [1.655, 5.242, 10.165], [2.145, 10.183, 7.088], [6.48, 2.259, 6.297], [1.69, 9.907, 11.124], [10.131, 0.107, 7.518], [10.202, 5.732, 6.592], [9.263, 3.126, 21.178], [7.892, 6.78, 5.88], [8.597, 5.654, 6.823], [3.987, 2.076, 7.106], [8.492, 9.428, 5.641], [9.842, 7.775, 12.255], [2.171, 5.027, 11.718], [6.265, 5.807, 11.188], [7.351, 3.935, 9.892], [5.31, 1.259, 6.738], [0.48, 10.253, 5.082], [3.433, 2.116, 9.809], [3.064, 2.584, 8.305], [1.16, 10.459, 9.649], [4.674, 7.698, 11.796], [2.675, 5.5, 8.94], [4.694, 6.242, 11.062], [0.981, 7.806, 12.129], [2.591, 10.193, 17.078], [5.741, 8.442, 22.362], [1.969, 9.295, 25.133], [0.197, 0.186, 23.353], [7.214, 9.611, 21.529], [3.379, 7.667, 22.428], [8.968, 9.295, 25.131], [3.915, 9.362, 21.526], [1.952, 6.271, 22.747], [3.72, 8.969, 26.946], [10.164, 4.509, 13.082], [1.664, 5.758, 20.732], [0.52, 7.703, 22.594], [1.965, 1.322, 24.931], [0.211, 6.846, 19.401], [4.109, 4.544, 20.665], [5.819, 6.463, 20.624], [5.468, 4.043, 25.132], [7.146, 2.745, 22.993], [8.969, 4.047, 25.135], [5.328, 6.536, 22.774], [8.053, 4.105, 12.4], [3.718, 1.276, 26.886], [0.217, 6.528, 26.896], [3.72, 10.408, 25.415], [0.174, 5.281, 23.3], [7.219, 6.527, 26.891], [1.97, 4.046, 25.13], [9.199, 6.88, 18.142], [3.831, 2.7, 19.539], [3.8, 10.498, 23.305], [5.458, 1.696, 22.734], [0.221, 3.717, 26.945], [5.463, 0.24, 21.254], [5.468, 7.822, 26.522], [0.218, 10.41, 25.416], [7.677, 6.862, 19.313], [7.217, 3.717, 26.947], [0.82, 3.083, 20.267], [0.218, 8.97, 26.945], [8.966, 1.323, 24.935], [3.583, 2.46, 22.588], [2.374, 4.205, 19.61], [3.743, 5.345, 23.325], [8.924, 0.335, 21.345], [8.755, 1.687, 22.863], [9.109, 6.523, 22.765], [8.968, 7.823, 26.522], [8.97, 6.574, 24.937], [3.72, 6.526, 26.894], [5.468, 2.571, 26.521], [5.466, 1.322, 24.935], [0.218, 1.276, 26.888], [2.116, 1.215, 22.878], [7.217, 8.968, 26.946], [10.16, 5.662, 15.699], [5.466, 6.57, 24.938], [7.444, 4.528, 18.661], [8.969, 2.571, 26.521], [1.968, 7.824, 26.525], [9.407, 0.531, 16.444], [7.208, 5.801, 23.148], [0.219, 5.162, 25.422], [5.47, 9.293, 25.129], [3.719, 5.16, 25.42], [7.219, 1.276, 26.892], [10.478, 9.426, 21.71], [7.219, 5.159, 25.42], [1.967, 6.574, 24.94], [1.969, 2.572, 26.517], [7.22, 10.41, 25.418], [3.718, 3.718, 26.945], [5.527, 0.346, 15.234], [8.929, 5.941, 10.694], [5.628, 2.922, 20.898], [1.813, 7.161, 17.818], [1.052, 5.131, 18.23], [7.181, 7.426, 15.419], [4.586, 3.355, 20.385], [8.661, 8.432, 22.369], [2.99, 10.224, 18.16], [4.541, 2.281, 12.131], [7.875, 3.958, 17.738], [1.757, 1.76, 14.626], [6.268, 6.748, 15.178], [1.995, 10.232, 21.496], [7.482, 8.694, 19.796], [9.554, 0.854, 17.547], [8.859, 1.917, 10.73], [3.213, 5.373, 17.988], [5.19, 7.123, 19.651], [10.494, 2.948, 21.237], [10.272, 6.801, 15.515], [5.172, 10.287, 11.896], [1.803, 2.718, 16.738], [0.312, 8.687, 19.897], [7.215, 0.251, 23.309], [9.706, 1.204, 18.643], [8.281, 3.39, 16.828], [2.086, 5.946, 17.893], [5.93, 0.151, 16.304], [3.406, 10.302, 19.241], [5.364, 6.062, 14.944], [9.124, 6.266, 20.694], [1.779, 2.241, 15.674], [9.276, 3.74, 12.889], [5.7, 6.94, 18.496], [4.268, 7.938, 19.891]]}, "structure_after_r2SCAN": {"cell_angstrom": [10.5, 10.5, 32.0], "elements": "Si O O O O Si Si O O O Si O Si O O Si Si O Si Si O O O O O O O Si O O Si O O O O O O O Si O Si Si O O Si O Si O O O O Si O O O O Si O O O Si O O Si O O Si O O Si Si Si O O O O Hf O O Hf Hf O O O O O Hf O O O O O Hf O O O Hf O O O O O O Hf O O Hf Hf Hf O O O O O Hf O O Hf Hf Hf O O Hf O O Hf O O O O Hf Hf O O Hf O Hf O Hf Hf O Hf Hf O O O O O O O C O C O C O C O O C O O C C C O O O O O O C C O O O C C O O", "tags": "111110100100100011010101010011010011110010011010100100100001111001011011112111211211121112121122212211112122121221111112222221212122112222122222111111111111111111111111111111111111", "positions_angstrom": [[8.576, 1.309, 12.223], [7.156, 8.552, 12.089], [1.716, 8.241, 10.697], [9.106, 10.285, 12.128], [0.442, 2.469, 22.542], [1.683, 9.349, 5.776], [9.116, 6.97, 9.427], [3.358, 4.165, 8.372], [4.925, 0.256, 5.534], [8.713, 8.426, 10.055], [9.61, 0.079, 5.961], [5.833, 0.377, 8.001], [3.052, 2.159, 11.397], [0.012, 7.313, 8.653], [5.95, 8.423, 5.205], [5.747, 9.278, 8.271], [7.659, 2.365, 9.749], [2.071, 3.377, 11.91], [7.364, 8.308, 6.049], [5.731, 1.277, 11.746], [2.105, 6.207, 7.62], [1.485, 6.278, 12.52], [8.967, 1.576, 5.783], [9.78, 6.926, 15.382], [4.511, 8.769, 7.325], [5.736, 8.874, 9.801], [7.072, 8.589, 7.632], [4.584, 9.181, 5.731], [6.324, 1.581, 10.252], [3.995, 6.297, 9.58], [1.116, 0.447, 8.082], [7.031, 1.366, 12.71], [8.209, 4.13, 6.473], [3.106, 8.949, 5.053], [1.244, 9.313, 12.668], [3.77, 5.222, 11.898], [9.353, 2.406, 13.188], [6.048, 9.604, 17.103], [8.014, 2.541, 6.705], [8.266, 6.064, 8.373], [8.705, 8.765, 11.664], [0.682, 6.831, 7.248], [0.907, 7.991, 6.17], [2.424, 0.703, 11.691], [5.704, 8.847, 11.42], [1.533, 2.036, 8.066], [7.663, 4.997, 11.046], [8.243, 2.182, 8.277], [1.656, 5.225, 10.16], [2.145, 10.183, 7.088], [6.48, 2.259, 6.297], [1.669, 9.881, 11.122], [10.131, 0.107, 7.518], [10.202, 5.732, 6.592], [9.242, 3.039, 21.305], [7.892, 6.78, 5.88], [8.597, 5.654, 6.823], [3.987, 2.076, 7.106], [8.492, 9.428, 5.641], [9.821, 7.761, 12.27], [2.168, 5.012, 11.713], [6.264, 5.794, 11.179], [7.361, 3.932, 9.889], [5.31, 1.259, 6.738], [0.48, 10.253, 5.082], [3.422, 2.11, 9.813], [3.064, 2.584, 8.305], [1.16, 10.448, 9.646], [4.664, 7.681, 11.792], [2.675, 5.5, 8.94], [4.695, 6.232, 11.053], [0.953, 7.774, 12.122], [2.952, 10.135, 17.144], [5.732, 8.402, 22.543], [1.957, 9.267, 25.315], [0.174, 0.158, 23.522], [7.211, 9.566, 21.688], [3.36, 7.62, 22.616], [8.955, 9.267, 25.314], [3.921, 9.315, 21.737], [1.935, 6.203, 22.892], [3.707, 8.941, 27.128], [10.064, 4.52, 13.295], [1.582, 5.704, 20.849], [0.512, 7.649, 22.764], [1.952, 1.294, 25.114], [0.154, 6.814, 19.574], [3.96, 4.519, 20.884], [5.758, 6.386, 20.848], [5.456, 4.015, 25.314], [7.156, 2.687, 23.17], [8.957, 4.019, 25.317], [5.307, 6.501, 22.977], [8.037, 4.09, 12.397], [3.706, 1.248, 27.068], [0.205, 6.5, 27.079], [3.708, 10.38, 25.597], [0.16, 5.241, 23.47], [7.206, 6.499, 27.073], [1.957, 4.019, 25.312], [9.127, 6.799, 18.314], [3.868, 2.728, 19.658], [3.789, 10.456, 23.488], [5.452, 1.663, 22.93], [0.209, 3.689, 27.127], [5.466, 0.215, 21.435], [5.456, 7.794, 26.704], [0.205, 10.382, 25.598], [7.615, 6.742, 19.496], [7.205, 3.689, 27.129], [0.803, 3.0, 20.415], [0.205, 8.942, 27.127], [8.954, 1.295, 25.117], [3.572, 2.418, 22.82], [2.314, 4.151, 19.693], [3.718, 5.31, 23.51], [8.919, 0.287, 21.488], [8.757, 1.618, 23.042], [9.09, 6.489, 22.952], [8.955, 7.795, 26.705], [8.957, 6.546, 25.12], [3.707, 6.499, 27.076], [5.455, 2.543, 26.703], [5.454, 1.294, 25.118], [0.206, 1.249, 27.07], [2.106, 1.173, 23.06], [7.204, 8.94, 27.128], [9.01, 4.839, 16.019], [5.454, 6.542, 25.12], [7.369, 4.363, 19.048], [8.956, 2.544, 26.703], [1.955, 7.796, 26.708], [8.848, -0.437, 15.698], [7.194, 5.768, 23.339], [0.206, 5.134, 25.605], [5.457, 9.265, 25.312], [3.707, 5.132, 25.603], [7.207, 1.248, 27.075], [10.479, 9.379, 21.89], [7.206, 5.131, 25.602], [1.955, 6.546, 25.123], [1.956, 2.544, 26.7], [7.207, 10.382, 25.601], [3.706, 3.69, 27.128], [5.513, -1.072, 14.839], [8.941, 5.923, 10.693], [5.553, 2.971, 21.146], [1.83, 7.213, 18.037], [1.004, 5.174, 18.307], [6.227, 6.438, 15.758], [4.521, 3.375, 20.587], [8.656, 8.396, 22.543], [3.206, 10.188, 18.274], [4.511, 2.259, 12.136], [7.715, 3.478, 18.354], [1.795, 2.277, 15.513], [5.244, 5.881, 15.468], [1.998, 10.185, 21.673], [7.428, 8.571, 19.986], [9.297, -0.165, 16.748], [8.842, 1.9, 10.741], [3.18, 5.368, 18.101], [5.142, 7.043, 19.867], [10.475, 2.88, 21.389], [9.395, 5.889, 15.712], [5.144, 10.28, 11.86], [1.848, 2.537, 17.829], [0.254, 8.644, 20.077], [7.218, 0.197, 23.479], [9.747, 0.129, 17.786], [8.03, 2.603, 17.666], [2.063, 5.988, 18.048], [5.784, -0.987, 15.972], [3.463, 10.303, 19.4], [4.272, 5.321, 15.157], [9.078, 6.224, 20.874], [1.82, 2.424, 16.658], [9.227, 3.732, 12.967], [5.627, 6.805, 18.709], [4.256, 7.907, 20.092]]}, "run_times": ["melt and quench of 2 cells with the learned potential PET-MAD, 64 runs (180 atoms): 2,877 to 6,051 s each on 4 vCPUs (AMD EPYC, Intel Xeon).", "r²SCAN relaxation, 117 runs (180 atoms): 285 to 1,718 s each on 16 vCPUs (AMD EPYC, Intel Xeon).", "HSE06 single point, 3 runs (180 atoms): 545 to 676 s each on 16 vCPUs (AMD EPYC).", "r²SCAN relaxation, 4 runs (180 atoms): 902 to 1,943 s each on 16 vCPUs (AMD EPYC, Intel Xeon)."]}